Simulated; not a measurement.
{"formula": "Hg2GeSiP4", "space_group": "I-4", "property": "Raman spectrum", "method": {"name": "harmonic modes at Γ, from force constants, Born charges and Raman tensors by perturbation theory in r²SCAN, with Placzek's formula for a powder's areas at 532 nm and 300 K, off resonance", "program": "The DFT code, with our own scripts for the modes, their symmetries and their areas", "known_error": "In our tests on 40 insulators, half of 110 measured Raman lines were met within 1.4%, and nine in ten within 7%; the line of largest area was the one that is measured strongest in 8 of 10 crystals (whose spectra we took from memory), and no efficiency was set against a measured one."}, "notes": ["Strongest means of largest area. Widths aren't calculated, and a narrow line may stand taller.", "Only a few kinds of bond are examined in naming a mode's motion, so it may also stretch others.", "Stability away from Γ wasn't calculated.", "The values leave out spin–orbit coupling."], "caution": "Some of these results are doubtful; see the notes after them.", "structure": {"cell": {"a": 5.691, "c": 10.748}, "sites": [["Hg", "2a", 0, 0, 0], ["Hg", "2c", 0, 0.5, 0.25], ["Ge", "2b", 0, 0, 0.5], ["Si", "2d", 0, 0.5, 0.75], ["P", "8g", 0.2124, 0.2562, 0.628]], "relaxed_in": "r²SCAN", "starting_structure": "a calculated one from the Open Quantum Materials Database"}, "values": {"lines_allowed_by_symmetry": 15, "strongest_line_cm-1": 66, "strongest_line_percent_of_area": 29, "strongest_line_efficiency_1e-9_per_cm_per_sr": 3900, "total_efficiency_1e-9_per_cm_per_sr": 14000, "lines": [{"frequency_cm-1": 42, "symmetry": "E", "area_percent_of_strongest": null, "kinetic_energy_and_motion": "Hg 89%"}, {"frequency_cm-1": 58, "symmetry": "B", "area_percent_of_strongest": 31, "kinetic_energy_and_motion": "Hg 93%"}, {"frequency_cm-1": 66, "symmetry": "B", "area_percent_of_strongest": 100, "kinetic_energy_and_motion": "Hg 34%, Ge 30%, P 23%"}, {"frequency_cm-1": 108, "symmetry": "E", "area_percent_of_strongest": 3, "kinetic_energy_and_motion": "Ge 36%, Hg 32%, P 24%"}, {"frequency_cm-1": 201, "symmetry": "E", "area_percent_of_strongest": 31, "kinetic_energy_and_motion": "P 41%, Ge 26%, Si 25%"}, {"frequency_cm-1": 246, "symmetry": "B", "area_percent_of_strongest": 11, "kinetic_energy_and_motion": "P 45%, Ge 37%"}, {"frequency_cm-1": 278, "symmetry": "E", "area_percent_of_strongest": 14, "kinetic_energy_and_motion": "P 92%"}, {"frequency_cm-1": 290, "symmetry": "B", "area_percent_of_strongest": 16, "kinetic_energy_and_motion": "P 80%, Si 17%"}, {"frequency_cm-1": 301, "symmetry": "A", "area_percent_of_strongest": 14, "kinetic_energy_and_motion": "P 100%"}, {"frequency_cm-1": 313, "symmetry": "A", "area_percent_of_strongest": 48, "kinetic_energy_and_motion": "P 100%"}, {"frequency_cm-1": 352, "symmetry": "E", "area_percent_of_strongest": 18, "kinetic_energy_and_motion": "P 72%, Ge 24%; stretches Ge–P"}, {"frequency_cm-1": 364, "symmetry": "A", "area_percent_of_strongest": 50, "kinetic_energy_and_motion": "P 100%"}, {"frequency_cm-1": 366, "symmetry": "B", "area_percent_of_strongest": 2, "kinetic_energy_and_motion": "P 82%, Ge 16%; stretches Ge–P"}, {"frequency_cm-1": 456, "symmetry": "E", "area_percent_of_strongest": 8, "kinetic_energy_and_motion": "Si 56%, P 44%; stretches Si–P"}, {"frequency_cm-1": 459, "symmetry": "B", "area_percent_of_strongest": 2, "kinetic_energy_and_motion": "Si 51%, P 49%; stretches Si–P"}], "optical_modes_by_where_symmetry_allows_them": {"Raman": "3A", "Raman and infrared": "6B + 6E"}, "mean_electronic_permittivity": 13.07}, "ground_state": {"method": "r²SCAN", "program": "dft", "energy_above_hull_meV_per_atom": 4, "magnetic_order": "none"}, "notes_on_the_results": {"notes": ["Its lines under 50 cm⁻¹ aren't counted among the strongest, in the shares or in the efficiencies. They lie close to the laser's own line, and their areas go nearly as the inverse square of an unsure frequency. As calculated, and in percent of the strongest line above 50 cm⁻¹, the area is 4 at 42 cm⁻¹.", "In the vibration at 66 cm⁻¹, with the largest move of an atom taken as 0.1 Å, the first-order changes of length include −0.04 to +0.04 Å for Hg–P (2.55 Å long).", "With a least direct gap of only 0.99 eV in r²SCAN, the Raman strengths are rough, and in our test a gap of 1.2 eV gave ZnO the wrong strongest line. They grow fast as a gap narrows, so any error in the gap shows in them, and a laser of 2.33 eV that is near the real gap, or above it, gives other strengths, by resonance.", "Polar modes are given at their transverse frequencies, with only the Raman area that is scattered within about 15 cm⁻¹ of those. Their longitudinal and oblique waves scatter at other frequencies, up to 472 cm⁻¹, and are left out of the lines, the total and the shares.", "The remaining notes are on the crystal's structure and ground state.", "Without spin–orbit coupling, a narrow gap in r²SCAN of a compound of Sb, Te, Hg or Tl can be too wide as well as too narrow."]}, "run_times": {"this_property": ["r²SCAN DFPT Γ-point phonons, permittivity and Born charges with their ground state (8 atoms, 128 k-points, 432-point k-mesh for the density and further k-points of its own for the field's response): 82 s on 16 vCPUs (AMD EPYC).", "r²SCAN DFPT Raman tensors and χ⁽²⁾ with their ground state (8 atoms, 4×4×4 k-mesh, 9×9×9 k-mesh for the density and further k-points of its own for the field's response): 18 min on 16 vCPUs (AMD EPYC).", "Together these used 5.1 vCPU-hours."]}}